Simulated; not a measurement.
{"formula": "Pd7InTe2", "space_group": "I4/mmm", "property": "relaxed structure and formation energy", "method": {"name": "r²SCAN", "program": "our DFT code", "known_error": "On compounds other than oxides and halides in our tests, it missed measured formation enthalpies by 0.06 eV per atom and volumes by 1.6% on average. Its competing phases and elements may have used any of our builds. Put on one zero, their energies agreed within 0.13 meV per atom in nine of ten, but about one magnetic run in fifty ended in another state."}, "notes": ["A learned potential took the relaxation's first steps, and DFT finished it. No distortion of lower symmetry was looked for, except any that an order of spins or orbitals brings, so the crystal may be unstable against one.", "The values with spin–orbit coupling rest on a further run, with no atom moved. All the others leave it out. In our tests on six compounds, our DFT code and VASP differed by 0.01 eV per atom on average in the coupling's effect on the formation energy.", "The hull is built from a list of measured and predicted phases of these elements, in the same method. Most of those were relaxed by a learned potential and then loosely by DFT, which in a few left the potential's cell as it was.", "In our tests the cohesive energies of 22 transition metals missed by 0.4 eV per atom on average, and a compound carries its elements' errors in proportion.", "The states at the Fermi level are averaged over about 0.1 eV.", "A label such as Pd1 counts that element's sites, in the structure's order.", "Our list of phases has no other structure of this formula, so none was compared."], "values": {"formation_energy_eV_per_atom": -0.376, "energy_above_hull_meV_per_atom": 35, "cohesive_energy_eV_per_atom": 3.94, "band_gap_eV": 0.0, "states_at_fermi_level_per_eV_per_atom": 0.46, "unenhanced_sommerfeld_coefficient_mJ_per_K2_per_mol_of_atoms": 1.09, "density_g_per_cm3": 10.13, "volume_Å3_per_atom": 18.27, "magnetic_order": "none", "formation_energy_with_spin_orbit_eV_per_atom": -0.366, "band_gap_with_spin_orbit_eV": 0.0, "states_at_fermi_level_with_spin_orbit_per_eV_per_atom": 0.47, "dimensions_of_bonding": 3, "is_polar": false, "nearest_neighbours_Å": {"Pd–Te": 2.68, "Pd–In": 2.82, "Pd–Pd": 2.82}, "neighbours": {"Pd1": "8 Pd at 2.82 Å and 4 In at 2.89 Å [cuboctahedron]", "Pd2": "4 Te at 2.72 Å and 4 Pd at 2.89 Å [PdTe₄ tetrahedron, angles 97 to 116°]", "Pd3": "2 Te at 2.68 Å, 6 Pd (2 at 2.82 and 4 at 2.89 Å) and 2 In at 2.82 Å", "In": "12 Pd (8 at 2.82 and 4 at 2.89 Å) [cuboctahedron]", "Te": "8 Pd (4 at 2.68 and 4 at 2.72 Å) [TePd₈ cube]"}, "lowest_mixture_of_other_formulas": [{"formula": "Pd5InTe", "space_group": "P4/mmm", "share_of_atoms": 0.7, "formation_energy_eV_per_atom": -0.441, "structure_is_by_analogy": true}, {"formula": "Pd3Te2", "space_group": "R32", "share_of_atoms": 0.214, "formation_energy_eV_per_atom": -0.398, "structure_is_from": "OQMD"}, {"formula": "Pd5Te", "space_group": "C2/m", "share_of_atoms": 0.086, "formation_energy_eV_per_atom": -0.208, "structure_is_by_analogy": true}], "energy_above_that_mixture_meV_per_atom": 35}, "structure": {"cell": {"a": 4.082, "c": 21.928}, "sites": [["Pd", "2a", 0, 0, 0], ["Pd", "4d", 0, 0.5, 0.25], ["Pd", "8g", 0, 0.5, 0.0888], ["In", "2b", 0, 0, 0.5], ["Te", "4e", 0, 0, 0.1679]], "relaxed_in": "r²SCAN", "before_relaxation": {"source": "a calculated one from the Alexandria database", "space_group": "I4/mmm", "cell": {"a": 4.098, "c": 22.296}, "sites": [["Pd", "2a", 0, 0, 0], ["Pd", "4d", 0, 0.5, 0.25], ["Pd", "8g", 0, 0.5, 0.0892], ["In", "2b", 0, 0, 0.5], ["Te", "4e", 0, 0, 0.1677]]}}, "notes_on_the_results": {"notes": ["Through its 4 Te, Pd2 shares edges with 6 Pd, and corners with 16 Pd (Pd–Te–Pd 97 to 179°). Through its 2 Te, Pd3 shares an edge with 1 Pd, and corners with 12 Pd (Pd–Te–Pd 65 to 179°). That count leaves out In.", "The formation energy is relative to fcc Pd (ferromagnetic in r²SCAN, unlike the real metal; the moments lower that metal by about 10 meV per Pd atom), tetragonal In and trigonal Te.", "No lower state came from starting with parallel or opposed spins."]}, "run_times": {"relaxation_and_ground_state": ["The learned potential PET-MAD, first guess at the structure, which DFT may not use (10 atoms): 9 s on 4 vCPUs (AMD EPYC).", "Our DFT code, r²SCAN single point, 8 runs (10 atoms): from 13 s (49 k-points, spin-polarised) to 34 s (243 k-points, spin-polarised, light settings) on 4 vCPUs (Intel Xeon), summing to 2.9 min.", "Our DFT code, r²SCAN single point, 3 runs (20 atoms, 100 k-points, spin-polarised, light settings): 10 to 33 s each on 16 vCPUs, summing to 68 s.", "Our DFT code, r²SCAN relaxation (10 atoms, 243 k-points, 4 steps): 4 s on 16 vCPUs (AMD EPYC).", "Our DFT code, r²SCAN single point with band energies (10 atoms, 256 k-points, bands at 119 k-points): 14 s on 16 vCPUs (Intel Xeon).", "Our DFT code, r²SCAN single point with density of states (10 atoms, 147 k-points, 1,176-point k-mesh for the density of states): 30 s on 4 vCPUs (Intel Xeon).", "Our DFT code, r²SCAN+SOC single point with density of states (10 atoms, 147 k-points, 1,176-point k-mesh for the density of states): 14 s on 16 vCPUs (AMD EPYC).", "Together these used 41 vCPU-minutes."]}}